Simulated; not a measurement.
{"material": "amorphous Si₀.₆Lu₀.₄O₁.₈ on 4H-SiC", "family": "amorphous insulators on GaN and silicon carbide", "design": {"channel": "4H-SiC", "host": "Si", "guest": "Lu", "share": 0.4, "nitrogen": 0}, "what": "one periodic stack of amorphous Si₀.₆Lu₀.₄O₁.₈ and 4H-SiC(0001), with two interfaces", "formula": "Lu14C120H24O75Si141", "method": "Quenched from the melt with the learned potential PET-MAD, and partly relaxed in r²SCAN with the channel's inner planes held. The barriers use this stack's line-up, HSE06 edges for the channel, and dielectric-dependent PBE0 edges for the vibrating glass. The channel is two mirrored halves, whose backs are capped with hydrogen and face each other across a gap.", "check_against_measurements": {"summary": "Barriers for holes were compared with 18 photoemission values from three groups, mostly of simple oxides on GaN. A change of insulator within one group's values was 0.63 eV off, against 1.03 eV for predicting no change, but among the metal oxides alone it was hardly better than predicting no change. Barriers for electrons failed the same check (1.6 eV off, no better than no change), and oxynitrides, the interface's own dipole and the other properties are unchecked.", "properties": {"barrier for holes": {"bar": "missed, with an error in a change of 0.63 eV, where 0.5 was allowed and predicting no change gives 1.03", "least_change_taken_as_resolved": "0.65 eV"}}, "failed": {"barrier for electrons": "an error in a change of 1.63 eV, against a bar of 0.50 and 1.60 for predicting no change"}}, "caveats": ["The hybrid's gaps of these glasses can miss those of real films by about 2 eV either way. Silica's is 9.9 eV against a measured 8.9 (Afanas'ev and Stesmans, 2000), and MgO's barriers on GaN are 2.3 eV for holes and 0.1 for electrons, against a measured 1.2 and 2.8 (Supardan and colleagues, 2019)."], "caution": "Some of these results are doubtful; see the notes after them.", "against_photoemission": "This very pair wasn't compared. In the check's SiO₂ on 4H-SiC, the insulator's conduction edge over the channel's valence edge is 0.13 eV above one group's measured value, and the barrier for holes is 0.88 eV above one group's measured value. This design may miss by another amount.", "quench_ps": 14.1, "barriers_ev": {"electrons": 2.155, "holes": 2.24}, "r2scan_gap_at_one_k_point_ev": 2.875, "largest_force_left_ev_angstrom": 0.059, "structure_from_learned_potential": {"lattice_angstrom": [[9.228, 5.328, 0.0], [-9.228, 5.328, 0.0], [0.0, 0.0, 43.911]], "sites_fractional": [["Si", 0.9972, 0.4989, 0.623], ["Si", 0.172, 0.8388, 0.6246], ["Si", 0.0041, 0.0094, 0.6234], ["Si", 0.1699, 0.3374, 0.6237], ["Si", 0.3321, 0.6647, 0.6272], ["Si", 0.3335, 0.1708, 0.6232], ["Si", 0.502, 0.5052, 0.6247], ["Si", 0.6716, 0.8327, 0.6251], ["Si", 0.5037, 0.0001, 0.6235], ["Si", 0.6619, 0.3354, 0.6219], ["Si", 0.8387, 0.6681, 0.6237], ["Si", 0.8298, 0.1685, 0.6239], ["C", 0.1666, 0.668, 0.6111], ["C", 0.3372, 0.0037, 0.6103], ["C", 0.1683, 0.1713, 0.6087], ["C", 0.3332, 0.5024, 0.61], ["C", 0.5009, 0.8307, 0.6111], ["C", 0.4973, 0.3361, 0.609], ["C", 0.6723, 0.6685, 0.6098], ["C", 0.8344, 0.0033, 0.6103], ["C", 0.6664, 0.1691, 0.609], ["C", 0.8332, 0.5005, 0.6089], ["C", 0.0038, 0.8396, 0.611], ["C", 0.0003, 0.3335, 0.6107], ["Si", 0.1671, 0.667, 0.5673], ["Si", 0.3341, 0.0006, 0.5668], ["Si", 0.1671, 0.1678, 0.5661], ["Si", 0.3333, 0.5006, 0.5671], ["Si", 0.4998, 0.8319, 0.5674], ["Si", 0.4991, 0.3339, 0.5664], ["Si", 0.6676, 0.6669, 0.5669], ["Si", 0.8332, 0.0003, 0.5668], ["Si", 0.6665, 0.1668, 0.5662], ["Si", 0.8332, 0.5002, 0.5661], ["Si", 0.0005, 0.8345, 0.567], ["Si", 0.0002, 0.3332, 0.5667], ["C", 0.1667, 0.5, 0.5525], ["C", 0.3333, 0.8333, 0.5525], ["C", 0.1667, 1.0, 0.5525], ["C", 0.3333, 0.3333, 0.5525], ["C", 0.5, 0.6667, 0.5525], ["C", 0.5, 0.1667, 0.5525], ["C", 0.6667, 0.5, 0.5525], ["C", 0.8333, 0.8333, 0.5525], ["C", 0.6667, 1.0, 0.5525], ["C", 0.8333, 0.3333, 0.5525], ["C", 0.0, 0.6667, 0.5525], ["C", 0.0, 0.1667, 0.5525], ["Si", 0.1667, 0.5, 0.5094], ["Si", 0.3333, 0.8333, 0.5094], ["Si", 0.1667, 1.0, 0.5094], ["Si", 0.3333, 0.3333, 0.5094], ["Si", 0.5, 0.6667, 0.5094], ["Si", 0.5, 0.1667, 0.5094], ["Si", 0.6667, 0.5, 0.5094], ["Si", 0.8333, 0.8333, 0.5094], ["Si", 0.6667, 1.0, 0.5094], ["Si", 0.8333, 0.3333, 0.5094], ["Si", 0.0, 0.6667, 0.5094], ["Si", 0.0, 0.1667, 0.5094], ["C", 0.1667, 0.6667, 0.495], ["C", 0.3333, 0.0, 0.495], ["C", 0.1667, 0.1667, 0.495], ["C", 0.3333, 0.5, 0.495], ["C", 0.5, 0.8333, 0.495], ["C", 0.5, 0.3333, 0.495], ["C", 0.6667, 0.6667, 0.495], ["C", 0.8333, 0.0, 0.495], ["C", 0.6667, 0.1667, 0.495], ["C", 0.8333, 0.5, 0.495], ["C", 0.0, 0.8333, 0.495], ["C", 0.0, 0.3333, 0.495], ["Si", 0.1667, 0.6667, 0.4521], ["Si", 0.3333, 0.0, 0.4521], ["Si", 0.1667, 0.1667, 0.4521], ["Si", 0.3333, 0.5, 0.4521], ["Si", 0.5, 0.8333, 0.4521], ["Si", 0.5, 0.3333, 0.4521], ["Si", 0.6667, 0.6667, 0.4521], ["Si", 0.8333, 0.0, 0.4521], ["Si", 0.6667, 0.1667, 0.4521], ["Si", 0.8333, 0.5, 0.4521], ["Si", 0.0, 0.8333, 0.4521], ["Si", 0.0, 0.3333, 0.4521], ["C", 1.0, 0.5, 0.4379], ["C", 0.1667, 0.8333, 0.4379], ["C", 0.0, 0.0, 0.4379], ["C", 0.1667, 0.3333, 0.4379], ["C", 0.3333, 0.6667, 0.4379], ["C", 0.3333, 0.1667, 0.4379], ["C", 0.5, 0.5, 0.4379], ["C", 0.6667, 0.8333, 0.4379], ["C", 0.5, 1.0, 0.4379], ["C", 0.6667, 0.3333, 0.4379], ["C", 0.8333, 0.6667, 0.4379], ["C", 0.8333, 0.1667, 0.4379], ["Si", 1.0, 0.5, 0.3947], ["Si", 0.1667, 0.8333, 0.3947], ["Si", 0.0, 0.0, 0.3947], ["Si", 0.1667, 0.3333, 0.3947], ["Si", 0.3333, 0.6667, 0.3947], ["Si", 0.3333, 0.1667, 0.3947], ["Si", 0.5, 0.5, 0.3947], ["Si", 0.6667, 0.8333, 0.3947], ["Si", 0.5, 1.0, 0.3947], ["Si", 0.6667, 0.3333, 0.3947], ["Si", 0.8333, 0.6667, 0.3947], ["Si", 0.8333, 0.1667, 0.3947], ["C", 0.1667, 0.6667, 0.3804], ["C", 0.3333, 0.0, 0.3804], ["C", 0.1667, 0.1667, 0.3804], ["C", 0.3333, 0.5, 0.3804], ["C", 0.5, 0.8333, 0.3804], ["C", 0.5, 0.3333, 0.3804], ["C", 0.6667, 0.6667, 0.3804], ["C", 0.8333, 0.0, 0.3804], ["C", 0.6667, 0.1667, 0.3804], ["C", 0.8333, 0.5, 0.3804], ["C", 0.0, 0.8333, 0.3804], ["C", 0.0, 0.3333, 0.3804], ["H", 0.1667, 0.6667, 0.356], ["H", 0.3333, 0.0, 0.356], ["H", 0.1667, 0.1667, 0.356], ["H", 0.3333, 0.5, 0.356], ["H", 0.5, 0.8333, 0.356], ["H", 0.5, 0.3333, 0.356], ["H", 0.6667, 0.6667, 0.356], ["H", 0.8333, 0.0, 0.356], ["H", 0.6667, 0.1667, 0.356], ["H", 0.8333, 0.5, 0.356], ["H", 0.0, 0.8333, 0.356], ["H", 0.0, 0.3333, 0.356], ["Si", 0.9943, 0.5142, 0.9962], ["Si", 0.1686, 0.8392, 0.0013], ["Si", 0.0071, 0.0061, 0.0003], ["Si", 0.1668, 0.3461, 0.9997], ["Si", 0.3322, 0.6735, 0.0012], ["Si", 0.3343, 0.1709, 0.0018], ["Si", 0.4903, 0.5013, 0.9981], ["Si", 0.6655, 0.8377, 0.9982], ["Si", 0.5018, 0.0042, 0.0006], ["Si", 0.6634, 0.334, 0.0011], ["Si", 0.8268, 0.6697, 0.0004], ["Si", 0.8313, 0.1726, 0.9991], ["C", 0.1623, 0.6698, 0.0139], ["C", 0.3357, 0.0042, 0.0154], ["C", 0.1676, 0.1751, 0.0142], ["C", 0.3321, 0.506, 0.0153], ["C", 0.5022, 0.8392, 0.0146], ["C", 0.4991, 0.3392, 0.0137], ["C", 0.6603, 0.6687, 0.013], ["C", 0.8364, 0.0053, 0.0121], ["C", 0.6665, 0.1694, 0.0155], ["C", 0.829, 0.5038, 0.0138], ["C", 0.9981, 0.8358, 0.0145], ["C", 0.9967, 0.3426, 0.0116], ["Si", 0.1651, 0.6663, 0.0571], ["Si", 0.3342, 0.0004, 0.0579], ["Si", 0.1666, 0.1683, 0.0574], ["Si", 0.3335, 0.5009, 0.0576], ["Si", 0.5008, 0.8345, 0.0574], ["Si", 0.5, 0.3348, 0.0573], ["Si", 0.6648, 0.6667, 0.0568], ["Si", 0.8339, 0.0009, 0.0566], ["Si", 0.6666, 0.1668, 0.0578], ["Si", 0.8332, 0.5006, 0.0571], ["Si", 0.9995, 0.8336, 0.0575], ["Si", 0.9993, 0.3357, 0.0563], ["C", 0.1667, 0.5, 0.0716], ["C", 0.3333, 0.8333, 0.0716], ["C", 0.1667, 1.0, 0.0716], ["C", 0.3333, 0.3333, 0.0716], ["C", 0.5, 0.6667, 0.0716], ["C", 0.5, 0.1667, 0.0716], ["C", 0.6667, 0.5, 0.0716], ["C", 0.8333, 0.8333, 0.0716], ["C", 0.6667, 1.0, 0.0716], ["C", 0.8333, 0.3333, 0.0716], ["C", 0.0, 0.6667, 0.0716], ["C", 0.0, 0.1667, 0.0716], ["Si", 0.1667, 0.5, 0.1147], ["Si", 0.3333, 0.8333, 0.1147], ["Si", 0.1667, 1.0, 0.1147], ["Si", 0.3333, 0.3333, 0.1147], ["Si", 0.5, 0.6667, 0.1147], ["Si", 0.5, 0.1667, 0.1147], ["Si", 0.6667, 0.5, 0.1147], ["Si", 0.8333, 0.8333, 0.1147], ["Si", 0.6667, 1.0, 0.1147], ["Si", 0.8333, 0.3333, 0.1147], ["Si", 0.0, 0.6667, 0.1147], ["Si", 0.0, 0.1667, 0.1147], ["C", 0.1667, 0.6667, 0.129], ["C", 0.3333, 0.0, 0.129], ["C", 0.1667, 0.1667, 0.129], ["C", 0.3333, 0.5, 0.129], ["C", 0.5, 0.8333, 0.129], ["C", 0.5, 0.3333, 0.129], ["C", 0.6667, 0.6667, 0.129], ["C", 0.8333, 0.0, 0.129], ["C", 0.6667, 0.1667, 0.129], ["C", 0.8333, 0.5, 0.129], ["C", 0.0, 0.8333, 0.129], ["C", 0.0, 0.3333, 0.129], ["Si", 0.1667, 0.6667, 0.172], ["Si", 0.3333, 0.0, 0.172], ["Si", 0.1667, 0.1667, 0.172], ["Si", 0.3333, 0.5, 0.172], ["Si", 0.5, 0.8333, 0.172], ["Si", 0.5, 0.3333, 0.172], ["Si", 0.6667, 0.6667, 0.172], ["Si", 0.8333, 0.0, 0.172], ["Si", 0.6667, 0.1667, 0.172], ["Si", 0.8333, 0.5, 0.172], ["Si", 0.0, 0.8333, 0.172], ["Si", 0.0, 0.3333, 0.172], ["C", 1.0, 0.5, 0.1862], ["C", 0.1667, 0.8333, 0.1862], ["C", 0.0, 0.0, 0.1862], ["C", 0.1667, 0.3333, 0.1862], ["C", 0.3333, 0.6667, 0.1862], ["C", 0.3333, 0.1667, 0.1862], ["C", 0.5, 0.5, 0.1862], ["C", 0.6667, 0.8333, 0.1862], ["C", 0.5, 1.0, 0.1862], ["C", 0.6667, 0.3333, 0.1862], ["C", 0.8333, 0.6667, 0.1862], ["C", 0.8333, 0.1667, 0.1862], ["Si", 1.0, 0.5, 0.2294], ["Si", 0.1667, 0.8333, 0.2294], ["Si", 0.0, 0.0, 0.2294], ["Si", 0.1667, 0.3333, 0.2294], ["Si", 0.3333, 0.6667, 0.2294], ["Si", 0.3333, 0.1667, 0.2294], ["Si", 0.5, 0.5, 0.2294], ["Si", 0.6667, 0.8333, 0.2294], ["Si", 0.5, 1.0, 0.2294], ["Si", 0.6667, 0.3333, 0.2294], ["Si", 0.8333, 0.6667, 0.2294], ["Si", 0.8333, 0.1667, 0.2294], ["C", 0.1667, 0.6667, 0.2437], ["C", 0.3333, 0.0, 0.2437], ["C", 0.1667, 0.1667, 0.2437], ["C", 0.3333, 0.5, 0.2437], ["C", 0.5, 0.8333, 0.2437], ["C", 0.5, 0.3333, 0.2437], ["C", 0.6667, 0.6667, 0.2437], ["C", 0.8333, 0.0, 0.2437], ["C", 0.6667, 0.1667, 0.2437], ["C", 0.8333, 0.5, 0.2437], ["C", 0.0, 0.8333, 0.2437], ["C", 0.0, 0.3333, 0.2437], ["H", 0.1667, 0.6667, 0.2681], ["H", 0.3333, 0.0, 0.2681], ["H", 0.1667, 0.1667, 0.2681], ["H", 0.3333, 0.5, 0.2681], ["H", 0.5, 0.8333, 0.2681], ["H", 0.5, 0.3333, 0.2681], ["H", 0.6667, 0.6667, 0.2681], ["H", 0.8333, 0.0, 0.2681], ["H", 0.6667, 0.1667, 0.2681], ["H", 0.8333, 0.5, 0.2681], ["H", 0.0, 0.8333, 0.2681], ["H", 0.0, 0.3333, 0.2681], ["O", 0.7725, 0.4868, 0.9135], ["O", 0.3026, 0.8355, 0.8368], ["O", 0.6681, 0.8442, 0.901], ["Lu", 0.8553, 0.9369, 0.6996], ["Si", 0.3495, 0.6362, 0.756], ["Si", 0.9166, 0.5706, 0.6824], ["O", 0.7987, 0.4267, 0.7669], ["O", 0.0664, 0.6566, 0.7031], ["Lu", 0.8956, 0.9331, 0.82], ["Lu", 0.471, 0.7806, 0.9297], ["Si", 0.8775, 0.5812, 0.7854], ["O", 0.2068, 0.9179, 0.7922], ["O", 0.3349, 0.6868, 0.9653], ["O", 0.7073, 0.3125, 0.8553], ["O", 0.5067, 0.5208, 0.6605], ["O", 0.7069, 0.7352, 0.7241], ["O", 0.8177, 0.6697, 0.9628], ["O", 0.9781, 0.4849, 0.6608], ["O", 0.3349, 0.7984, 0.8914], ["Si", 0.8513, 0.3058, 0.7572], ["Si", 0.328, 0.8698, 0.8002], ["O", 0.0694, 0.3317, 0.8871], ["O", 0.7906, 0.4719, 0.7051], ["Lu", 0.1727, 0.5336, 0.87], ["Lu", 0.8575, 0.888, 0.9282], ["Lu", 0.1304, 0.4685, 0.7041], ["O", 0.7923, 0.5803, 0.8156], ["O", 0.6689, 0.8408, 0.961], ["O", 0.729, 0.7928, 0.7878], ["O", 0.807, 0.1726, 0.9615], ["O", 0.5236, 0.0195, 0.9622], ["O", 0.5015, 0.4347, 0.8492], ["Si", 0.1249, 0.2196, 0.8933], ["Si", 0.3127, 0.432, 0.9385], ["Lu", 0.5009, 0.9897, 0.741], ["O", 0.8108, 0.1654, 0.6616], ["O", 0.3264, 0.7443, 0.7814], ["O", 0.0337, 0.6035, 0.7952], ["Si", 0.1799, 0.1843, 0.677], ["Lu", 0.1341, 0.837, 0.882], ["O", 0.1789, 0.8633, 0.9644], ["O", 0.0382, 0.004, 0.9622], ["O", 0.958, 0.7537, 0.9156], ["O", 0.189, 0.8515, 0.6614], ["O", 0.1771, 0.1862, 0.7133], ["Si", 0.6291, 0.345, 0.6951], ["O", 0.0876, 0.9341, 0.8427], ["O", 0.2187, 0.0034, 0.9137], ["O", 0.1819, 0.4993, 0.8228], ["Si", 0.3885, 0.2705, 0.8574], ["O", 0.9764, 0.5472, 0.9592], ["O", 0.5449, 0.0346, 0.8628], ["O", 0.4287, 0.5692, 0.7758], ["O", 0.8988, 0.713, 0.7627], ["Si", 0.6829, 0.8454, 0.8645], ["O", 0.3114, 0.1736, 0.6606], ["Si", 0.1958, 0.0108, 0.9484], ["O", 0.7865, 0.9962, 0.8478], ["O", 0.3848, 0.1647, 0.7586], ["O", 0.0377, 0.8853, 0.7057], ["O", 0.3249, 0.1539, 0.9648], ["Si", 0.1974, 0.0364, 0.816], ["O", 0.6578, 0.3103, 0.964], ["O", 0.653, 0.1706, 0.9122], ["Lu", 0.509, 0.6669, 0.6935], ["O", 0.6933, 0.1666, 0.7614], ["O", 0.2581, 0.2859, 0.9187], ["O", 0.1775, 0.3736, 0.9631], ["Si", 0.6628, 0.1742, 0.9484], ["Si", 0.0939, 0.4885, 0.7928], ["O", 0.5123, 0.7767, 0.8512], ["O", 0.6909, 0.8334, 0.6619], ["O", 0.6115, 0.1858, 0.7039], ["O", 0.3315, 0.5076, 0.721], ["Lu", 0.1557, 0.0148, 0.7476], ["O", 0.9953, 0.0589, 0.901], ["O", 0.9327, 0.3253, 0.7251], ["O", 0.2823, 0.9211, 0.7214], ["O", 0.4574, 0.2106, 0.8826], ["O", 0.6494, 0.3389, 0.6584], ["O", 0.1695, 0.5202, 0.7576], ["O", 0.5156, 0.3778, 0.7098], ["O", 0.5554, 0.427, 0.7824], ["Si", 0.4316, 0.867, 0.8608], ["O", 0.4805, 0.007, 0.7922], ["O", 0.523, 0.0047, 0.6605], ["O", 0.742, 0.7388, 0.8524], ["O", 0.3444, 0.5601, 0.9142], ["Lu", 0.7969, 0.534, 0.8656], ["O", 0.0245, 0.0458, 0.6614], ["Si", 0.1537, 0.8365, 0.6976], ["Si", 0.8019, 0.792, 0.7554], ["Lu", 0.5672, 0.2423, 0.791], ["O", 0.1041, 0.0841, 0.7952], ["O", 0.4399, 0.7673, 0.7314], ["Lu", 0.4018, 0.373, 0.7478], ["O", 0.8673, 0.6632, 0.661], ["O", 0.324, 0.6507, 0.6642], ["O", 0.2215, 0.2246, 0.8629], ["O", 0.1669, 0.324, 0.6627], ["O", 0.3625, 0.162, 0.826], ["O", 0.0248, 0.6117, 0.8699], ["O", 0.9178, 0.9609, 0.7475], ["Lu", 0.5761, 0.5868, 0.812], ["Si", 0.8834, 0.6017, 0.9369], ["O", 0.6795, 0.9929, 0.7082], ["Si", 0.5992, 0.1917, 0.8787], ["Si", 0.6638, 0.0911, 0.6827], ["O", 0.9572, 0.3255, 0.7862], ["O", 0.4589, 0.4856, 0.9608]]}, "structure_after_r2scan": {"lattice_angstrom": [[9.228, 5.328, 0.0], [-9.228, 5.328, 0.0], [0.0, 0.0, 43.911]], "sites_fractional": [["Si", 0.998, 0.4955, 0.6228], ["Si", 0.1725, 0.835, 0.6244], ["Si", 0.0042, 0.0053, 0.6234], ["Si", 0.1704, 0.3338, 0.6239], ["Si", 0.3332, 0.6623, 0.6272], ["Si", 0.3343, 0.1674, 0.6232], ["Si", 0.5027, 0.5018, 0.625], ["Si", 0.673, 0.8296, 0.6251], ["Si", 0.5048, 0.9976, 0.6235], ["Si", 0.6631, 0.3319, 0.622], ["Si", 0.8392, 0.6641, 0.6239], ["Si", 0.8309, 0.1652, 0.6237], ["C", 0.167, 0.665, 0.611], ["C", 0.3379, 0.0009, 0.6103], ["C", 0.1687, 0.168, 0.6088], ["C", 0.3338, 0.4994, 0.6102], ["C", 0.502, 0.8286, 0.6111], ["C", 0.4984, 0.3332, 0.6092], ["C", 0.6727, 0.6653, 0.6099], ["C", 0.8353, 0.0006, 0.6102], ["C", 0.6675, 0.1666, 0.6089], ["C", 0.8336, 0.4973, 0.6088], ["C", 0.004, 0.8361, 0.611], ["C", 0.0013, 0.3306, 0.6106], ["Si", 0.1672, 0.6664, 0.5673], ["Si", 0.3344, 0.0003, 0.5669], ["Si", 0.1671, 0.1674, 0.5663], ["Si", 0.3333, 0.5, 0.5673], ["Si", 0.5, 0.8315, 0.5676], ["Si", 0.4992, 0.3334, 0.5666], ["Si", 0.6677, 0.6662, 0.5671], ["Si", 0.8333, 0.9998, 0.5669], ["Si", 0.6667, 0.1664, 0.5663], ["Si", 0.833, 0.4997, 0.5663], ["Si", 0.0004, 0.8339, 0.5671], ["Si", 0.0004, 0.3327, 0.5668], ["C", 0.1667, 0.5, 0.5525], ["C", 0.3333, 0.8333, 0.5525], ["C", 0.1667, 1.0, 0.5525], ["C", 0.3333, 0.3333, 0.5525], ["C", 0.5, 0.6667, 0.5525], ["C", 0.5, 0.1667, 0.5525], ["C", 0.6667, 0.5, 0.5525], ["C", 0.8333, 0.8333, 0.5525], ["C", 0.6667, 1.0, 0.5525], ["C", 0.8333, 0.3333, 0.5525], ["C", 0.0, 0.6667, 0.5525], ["C", 0.0, 0.1667, 0.5525], ["Si", 0.1667, 0.5, 0.5094], ["Si", 0.3333, 0.8333, 0.5094], ["Si", 0.1667, 1.0, 0.5094], ["Si", 0.3333, 0.3333, 0.5094], ["Si", 0.5, 0.6667, 0.5094], ["Si", 0.5, 0.1667, 0.5094], ["Si", 0.6667, 0.5, 0.5094], ["Si", 0.8333, 0.8333, 0.5094], ["Si", 0.6667, 1.0, 0.5094], ["Si", 0.8333, 0.3333, 0.5094], ["Si", 0.0, 0.6667, 0.5094], ["Si", 0.0, 0.1667, 0.5094], ["C", 0.1667, 0.6667, 0.495], ["C", 0.3333, 0.0, 0.495], ["C", 0.1667, 0.1667, 0.495], ["C", 0.3333, 0.5, 0.495], ["C", 0.5, 0.8333, 0.495], ["C", 0.5, 0.3333, 0.495], ["C", 0.6667, 0.6667, 0.495], ["C", 0.8333, 0.0, 0.495], ["C", 0.6667, 0.1667, 0.495], ["C", 0.8333, 0.5, 0.495], ["C", 0.0, 0.8333, 0.495], ["C", 0.0, 0.3333, 0.495], ["Si", 0.1667, 0.6667, 0.4521], ["Si", 0.3333, 0.0, 0.4521], ["Si", 0.1667, 0.1667, 0.4521], ["Si", 0.3333, 0.5, 0.4521], ["Si", 0.5, 0.8333, 0.4521], ["Si", 0.5, 0.3333, 0.4521], ["Si", 0.6667, 0.6667, 0.4521], ["Si", 0.8333, 0.0, 0.4521], ["Si", 0.6667, 0.1667, 0.4521], ["Si", 0.8333, 0.5, 0.4521], ["Si", 0.0, 0.8333, 0.4521], ["Si", 0.0, 0.3333, 0.4521], ["C", 1.0, 0.5, 0.4379], ["C", 0.1667, 0.8333, 0.4379], ["C", 0.0, 0.0, 0.4379], ["C", 0.1667, 0.3333, 0.4379], ["C", 0.3333, 0.6667, 0.4379], ["C", 0.3333, 0.1667, 0.4379], ["C", 0.5, 0.5, 0.4379], ["C", 0.6667, 0.8333, 0.4379], ["C", 0.5, 1.0, 0.4379], ["C", 0.6667, 0.3333, 0.4379], ["C", 0.8333, 0.6667, 0.4379], ["C", 0.8333, 0.1667, 0.4379], ["Si", 1.0, 0.5, 0.3947], ["Si", 0.1667, 0.8333, 0.3947], ["Si", 0.0, 0.0, 0.3947], ["Si", 0.1667, 0.3333, 0.3947], ["Si", 0.3333, 0.6667, 0.3947], ["Si", 0.3333, 0.1667, 0.3947], ["Si", 0.5, 0.5, 0.3947], ["Si", 0.6667, 0.8333, 0.3947], ["Si", 0.5, 1.0, 0.3947], ["Si", 0.6667, 0.3333, 0.3947], ["Si", 0.8333, 0.6667, 0.3947], ["Si", 0.8333, 0.1667, 0.3947], ["C", 0.1667, 0.6667, 0.3804], ["C", 0.3333, 0.0, 0.3804], ["C", 0.1667, 0.1667, 0.3804], ["C", 0.3333, 0.5, 0.3804], ["C", 0.5, 0.8333, 0.3804], ["C", 0.5, 0.3333, 0.3804], ["C", 0.6667, 0.6667, 0.3804], ["C", 0.8333, 0.0, 0.3804], ["C", 0.6667, 0.1667, 0.3804], ["C", 0.8333, 0.5, 0.3804], ["C", 0.0, 0.8333, 0.3804], ["C", 0.0, 0.3333, 0.3804], ["H", 0.1667, 0.6667, 0.356], ["H", 0.3333, 0.0, 0.356], ["H", 0.1667, 0.1667, 0.356], ["H", 0.3333, 0.5, 0.356], ["H", 0.5, 0.8333, 0.356], ["H", 0.5, 0.3333, 0.356], ["H", 0.6667, 0.6667, 0.356], ["H", 0.8333, 0.0, 0.356], ["H", 0.6667, 0.1667, 0.356], ["H", 0.8333, 0.5, 0.356], ["H", 0.0, 0.8333, 0.356], ["H", 0.0, 0.3333, 0.356], ["Si", 0.9942, 0.5078, 0.997], ["Si", 0.1672, 0.8343, 0.0018], ["Si", 0.0059, 0.0012, 0.0003], ["Si", 0.1655, 0.3401, 0.9998], ["Si", 0.3307, 0.6685, 0.001], ["Si", 0.3328, 0.1657, 0.0018], ["Si", 0.4887, 0.4955, 0.9982], ["Si", 0.6647, 0.8329, 0.9984], ["Si", 0.5003, 0.9998, 0.0009], ["Si", 0.6622, 0.3288, 0.0009], ["Si", 0.8261, 0.6638, 0.0004], ["Si", 0.8304, 0.1681, 0.9994], ["C", 0.162, 0.6658, 0.0142], ["C", 0.3345, 0.0001, 0.0156], ["C", 0.1664, 0.1707, 0.0143], ["C", 0.3308, 0.5015, 0.0152], ["C", 0.5009, 0.8347, 0.0145], ["C", 0.4981, 0.3344, 0.0137], ["C", 0.6597, 0.6638, 0.0129], ["C", 0.8355, 0.0013, 0.0121], ["C", 0.6654, 0.1655, 0.0157], ["C", 0.8281, 0.4987, 0.014], ["C", 0.9964, 0.8309, 0.0146], ["C", 0.9963, 0.3379, 0.012], ["Si", 0.1651, 0.6657, 0.0572], ["Si", 0.3341, 0.9998, 0.0579], ["Si", 0.1664, 0.1676, 0.0573], ["Si", 0.3333, 0.5003, 0.0574], ["Si", 0.5006, 0.8337, 0.0572], ["Si", 0.4998, 0.334, 0.0571], ["Si", 0.6645, 0.6656, 0.0566], ["Si", 0.8338, 0.0002, 0.0565], ["Si", 0.6664, 0.1662, 0.0578], ["Si", 0.8327, 0.4996, 0.0571], ["Si", 0.999, 0.8326, 0.0574], ["Si", 0.9992, 0.3348, 0.0563], ["C", 0.1667, 0.5, 0.0716], ["C", 0.3333, 0.8333, 0.0716], ["C", 0.1667, 1.0, 0.0716], ["C", 0.3333, 0.3333, 0.0716], ["C", 0.5, 0.6667, 0.0716], ["C", 0.5, 0.1667, 0.0716], ["C", 0.6667, 0.5, 0.0716], ["C", 0.8333, 0.8333, 0.0716], ["C", 0.6667, 1.0, 0.0716], ["C", 0.8333, 0.3333, 0.0716], ["C", 0.0, 0.6667, 0.0716], ["C", 0.0, 0.1667, 0.0716], ["Si", 0.1667, 0.5, 0.1147], ["Si", 0.3333, 0.8333, 0.1147], ["Si", 0.1667, 1.0, 0.1147], ["Si", 0.3333, 0.3333, 0.1147], ["Si", 0.5, 0.6667, 0.1147], ["Si", 0.5, 0.1667, 0.1147], ["Si", 0.6667, 0.5, 0.1147], ["Si", 0.8333, 0.8333, 0.1147], ["Si", 0.6667, 1.0, 0.1147], ["Si", 0.8333, 0.3333, 0.1147], ["Si", 0.0, 0.6667, 0.1147], ["Si", 0.0, 0.1667, 0.1147], ["C", 0.1667, 0.6667, 0.129], ["C", 0.3333, 0.0, 0.129], ["C", 0.1667, 0.1667, 0.129], ["C", 0.3333, 0.5, 0.129], ["C", 0.5, 0.8333, 0.129], ["C", 0.5, 0.3333, 0.129], ["C", 0.6667, 0.6667, 0.129], ["C", 0.8333, 0.0, 0.129], ["C", 0.6667, 0.1667, 0.129], ["C", 0.8333, 0.5, 0.129], ["C", 0.0, 0.8333, 0.129], ["C", 0.0, 0.3333, 0.129], ["Si", 0.1667, 0.6667, 0.172], ["Si", 0.3333, 0.0, 0.172], ["Si", 0.1667, 0.1667, 0.172], ["Si", 0.3333, 0.5, 0.172], ["Si", 0.5, 0.8333, 0.172], ["Si", 0.5, 0.3333, 0.172], ["Si", 0.6667, 0.6667, 0.172], ["Si", 0.8333, 0.0, 0.172], ["Si", 0.6667, 0.1667, 0.172], ["Si", 0.8333, 0.5, 0.172], ["Si", 0.0, 0.8333, 0.172], ["Si", 0.0, 0.3333, 0.172], ["C", 1.0, 0.5, 0.1862], ["C", 0.1667, 0.8333, 0.1862], ["C", 0.0, 0.0, 0.1862], ["C", 0.1667, 0.3333, 0.1862], ["C", 0.3333, 0.6667, 0.1862], ["C", 0.3333, 0.1667, 0.1862], ["C", 0.5, 0.5, 0.1862], ["C", 0.6667, 0.8333, 0.1862], ["C", 0.5, 1.0, 0.1862], ["C", 0.6667, 0.3333, 0.1862], ["C", 0.8333, 0.6667, 0.1862], ["C", 0.8333, 0.1667, 0.1862], ["Si", 1.0, 0.5, 0.2294], ["Si", 0.1667, 0.8333, 0.2294], ["Si", 0.0, 0.0, 0.2294], ["Si", 0.1667, 0.3333, 0.2294], ["Si", 0.3333, 0.6667, 0.2294], ["Si", 0.3333, 0.1667, 0.2294], ["Si", 0.5, 0.5, 0.2294], ["Si", 0.6667, 0.8333, 0.2294], ["Si", 0.5, 1.0, 0.2294], ["Si", 0.6667, 0.3333, 0.2294], ["Si", 0.8333, 0.6667, 0.2294], ["Si", 0.8333, 0.1667, 0.2294], ["C", 0.1667, 0.6667, 0.2437], ["C", 0.3333, 0.0, 0.2437], ["C", 0.1667, 0.1667, 0.2437], ["C", 0.3333, 0.5, 0.2437], ["C", 0.5, 0.8333, 0.2437], ["C", 0.5, 0.3333, 0.2437], ["C", 0.6667, 0.6667, 0.2437], ["C", 0.8333, 0.0, 0.2437], ["C", 0.6667, 0.1667, 0.2437], ["C", 0.8333, 0.5, 0.2437], ["C", 0.0, 0.8333, 0.2437], ["C", 0.0, 0.3333, 0.2437], ["H", 0.1667, 0.6667, 0.2681], ["H", 0.3333, 0.0, 0.2681], ["H", 0.1667, 0.1667, 0.2681], ["H", 0.3333, 0.5, 0.2681], ["H", 0.5, 0.8333, 0.2681], ["H", 0.5, 0.3333, 0.2681], ["H", 0.6667, 0.6667, 0.2681], ["H", 0.8333, 0.0, 0.2681], ["H", 0.6667, 0.1667, 0.2681], ["H", 0.8333, 0.5, 0.2681], ["H", 0.0, 0.8333, 0.2681], ["H", 0.0, 0.3333, 0.2681], ["O", 0.774, 0.4709, 0.9137], ["O", 0.309, 0.822, 0.8372], ["O", 0.6663, 0.8139, 0.9013], ["Lu", 0.858, 0.9248, 0.7], ["Si", 0.3514, 0.6146, 0.7566], ["Si", 0.9184, 0.5627, 0.6823], ["O", 0.8009, 0.4057, 0.7666], ["O", 0.0688, 0.6465, 0.7028], ["Lu", 0.894, 0.9026, 0.8196], ["Lu", 0.4716, 0.7629, 0.9299], ["Si", 0.8793, 0.5599, 0.785], ["O", 0.2059, 0.8875, 0.7916], ["O", 0.3318, 0.678, 0.965], ["O", 0.7087, 0.2967, 0.8554], ["O", 0.5068, 0.5146, 0.6609], ["O", 0.7069, 0.7195, 0.7236], ["O", 0.8165, 0.6574, 0.9626], ["O", 0.9782, 0.4771, 0.6605], ["O", 0.3436, 0.7911, 0.8921], ["Si", 0.8533, 0.2854, 0.7573], ["Si", 0.3284, 0.8413, 0.8], ["O", 0.0669, 0.3073, 0.8866], ["O", 0.7947, 0.4639, 0.7054], ["Lu", 0.1784, 0.5108, 0.8705], ["Lu", 0.8539, 0.8651, 0.9293], ["Lu", 0.131, 0.4548, 0.7047], ["O", 0.7954, 0.5593, 0.8154], ["O", 0.6685, 0.8325, 0.9612], ["O", 0.7258, 0.7656, 0.7876], ["O", 0.8068, 0.1679, 0.962], ["O", 0.5226, 0.0138, 0.9626], ["O", 0.4852, 0.4036, 0.8482], ["Si", 0.1204, 0.1943, 0.8936], ["Si", 0.3077, 0.4146, 0.9385], ["Lu", 0.5031, 0.9791, 0.7397], ["O", 0.814, 0.1596, 0.6616], ["O", 0.3233, 0.7042, 0.7858], ["O", 0.0352, 0.5819, 0.7948], ["Si", 0.1797, 0.1763, 0.677], ["Lu", 0.1425, 0.8195, 0.8832], ["O", 0.177, 0.8558, 0.9649], ["O", 0.0366, 0.9958, 0.9623], ["O", 0.9614, 0.7365, 0.9158], ["O", 0.1912, 0.8453, 0.6612], ["O", 0.1744, 0.1727, 0.7133], ["Si", 0.6345, 0.3356, 0.6951], ["O", 0.0848, 0.9011, 0.8428], ["O", 0.2177, 0.9903, 0.914], ["O", 0.1786, 0.4706, 0.8233], ["Si", 0.3812, 0.2392, 0.8572], ["O", 0.9762, 0.5357, 0.9599], ["O", 0.5561, 0.018, 0.8623], ["O", 0.4303, 0.5436, 0.7754], ["O", 0.8975, 0.6907, 0.7621], ["Si", 0.68, 0.8138, 0.8648], ["O", 0.3116, 0.1677, 0.6606], ["Si", 0.1942, 0.0023, 0.9486], ["O", 0.7845, 0.9636, 0.8479], ["O", 0.3843, 0.143, 0.7586], ["O", 0.0387, 0.8726, 0.7057], ["O", 0.3225, 0.1458, 0.9649], ["Si", 0.1947, 0.002, 0.816], ["O", 0.6557, 0.3025, 0.9639], ["O", 0.6548, 0.1561, 0.9124], ["Lu", 0.51, 0.6637, 0.6933], ["O", 0.6965, 0.1455, 0.7622], ["O", 0.2535, 0.2672, 0.9191], ["O", 0.1739, 0.3618, 0.9631], ["Si", 0.662, 0.1662, 0.9486], ["Si", 0.0965, 0.4679, 0.7929], ["O", 0.5097, 0.7521, 0.8522], ["O", 0.6942, 0.8276, 0.6618], ["O", 0.6206, 0.1788, 0.7043], ["O", 0.3367, 0.4968, 0.7208], ["Lu", 0.1566, 0.9977, 0.748], ["O", 0.9895, 0.0363, 0.902], ["O", 0.9328, 0.3058, 0.7249], ["O", 0.2837, 0.9074, 0.7209], ["O", 0.456, 0.1844, 0.8821], ["O", 0.6526, 0.3314, 0.6586], ["O", 0.1704, 0.499, 0.7572], ["O", 0.5168, 0.3623, 0.7094], ["O", 0.5566, 0.4001, 0.7823], ["Si", 0.4376, 0.8512, 0.861], ["O", 0.4778, 0.9772, 0.79], ["O", 0.5259, 0.0015, 0.6605], ["O", 0.7363, 0.7049, 0.853], ["O", 0.3391, 0.5416, 0.9139], ["Lu", 0.8084, 0.52, 0.8658], ["O", 0.0245, 0.0383, 0.6616], ["Si", 0.1553, 0.8254, 0.697], ["Si", 0.8006, 0.7703, 0.7551], ["Lu", 0.5661, 0.2159, 0.7917], ["O", 0.1038, 0.0534, 0.7955], ["O", 0.4394, 0.7539, 0.734], ["Lu", 0.4041, 0.3539, 0.7475], ["O", 0.8691, 0.6564, 0.6612], ["O", 0.3275, 0.6491, 0.6642], ["O", 0.2141, 0.1893, 0.8638], ["O", 0.1669, 0.3168, 0.663], ["O", 0.3582, 0.1289, 0.8265], ["O", 0.0335, 0.5927, 0.8713], ["O", 0.9164, 0.9404, 0.7481], ["Lu", 0.5751, 0.5575, 0.8119], ["Si", 0.8834, 0.5867, 0.9372], ["O", 0.6768, 0.9774, 0.7074], ["Si", 0.6021, 0.1732, 0.8785], ["Si", 0.6676, 0.0824, 0.6825], ["O", 0.9603, 0.3046, 0.7859], ["O", 0.4551, 0.475, 0.9608]]}, "definitions": "The barrier for holes is the channel's valence edge less the insulator's, and that for electrons is the insulator's conduction edge less the channel's. By our own rule, the glass's valence edge passes over one filled level for every 20 anions, which in oxides usually puts it 0.2 to 0.7 eV under the highest, and with nitrogen can put it further. Its conduction edge passes over up to as many empty levels that are spread over fewer than ten atoms.", "notes_on_the_results": {"known_limit": "Against 12 measured cases on GaN and SiC, ten of this method's conduction edges were within about 0.8 eV, as often high as low. MgO's was about 3 eV too low, and that of an oxide of Al and Ti 1.5 eV too high. So a change in the barrier for electrons between insulators was no better than predicting none. "}, "run_times": ["r²SCAN and HSE06 on the channel's crystal (8 atoms): 8 s on 16 vCPUs (Intel Xeon).", "melt, quench and vibrations of the glass with PET-MAD, 6 runs (112 atoms): 2,171 to 2,714 s each on 4 vCPUs (AMD EPYC).", "r²SCAN relaxation of the glass in the DFT code, 6 runs (112 atoms): 118 to 541 s each on 16 vCPUs (AMD EPYC, Intel Xeon).", "levels of the glass in the DFT code, once with HSE06 and twice with dielectric-dependent PBE0, 6 runs (112 atoms): 405 to 1,145 s each on 16 vCPUs (AMD EPYC, Intel Xeon).", "melt and quench of the insulator on the channel with PET-MAD, 10 runs (278 atoms): 935 to 1,699 s each on 16 vCPUs (AMD EPYC, Intel Xeon).", "r²SCAN relaxation of the stack in the DFT code, 10 runs (374 atoms): 175 to 424 s each on 16 vCPUs (AMD EPYC, Intel Xeon)."]}